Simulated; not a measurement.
{"formula": "Li2SmSbSe4", "space_group": "P2/m", "property": "refractive index and optical absorption", "method": {"name": "r²SCAN by independent particles, moved to HSE06's gap, without excitons, local fields, phonons or spin–orbit coupling", "program": "our DFT code", "known_error": "We have no test with 4f electrons held in the core, and in our tests on 54 other crystals with direct gaps over 1.2 eV, it missed the refractive index measured below the gap by 3% on average."}, "notes": ["If p, d or f levels of Sb form a band edge, spin–orbit coupling mixes them, which can shrink the spread between polarisations. The 4f electrons of Sm are held in the core, so every transition from or to them is missing, and the real crystal can absorb light below these onsets.", "The onsets share the error of HSE06's gap. In our tests on six semiconductors with 4f electrons in the core, HSE06's gap was narrower than the measured one, mostly an edge of absorption, by 0.35 eV on average and by up to 0.6.", "Coordinates of k are in the reciprocal axes of the conventional cell.", "The remaining notes are on the crystal's structure and ground state.", "Sm is calculated as trivalent, with its 4f electrons held in the core, so their moment and levels are left out. Its PAW file is pslibrary's, regenerated with an added f projector that was set by agreement with VASP.", "Sm's empty 4f level may really lie below the conduction band, and narrow the gap.", "The gap in r²SCAN is typically 20 to 30% too narrow, by our tests.", "The ground state's values with spin–orbit coupling are our DFT code's without it, plus the changes that VASP finds in r²SCAN, since our DFT code can't add it with our PAW files that hold 4f electrons in the core."], "caution": "Some of these results are doubtful; see the notes after them.", "values": {"refractive_index_at_long_wavelengths": 3.03, "electronic_permittivity": 9.19, "refractive_index_at_589_nm": 3.62, "refractive_index_at_589_nm_by_polarisation": {"at 8° from a": 3.38, "along b": 3.7, "nearly perpendicular to the ab plane": 3.77}, "birefringence_at_long_wavelengths": 0.192, "birefringence_at_589_nm": 0.399, "abbe_number": null, "onset_of_direct_absorption_at_1_per_μm_eV": 2.18, "onset_above_band_gap_eV": 0.66, "onset_of_direct_absorption_at_10_per_μm_eV": 2.68, "direct_absorption_at_589_nm_per_μm": 0.42, "efficiency_of_an_ideal_solar_cell_0.5_μm_thick_by_direct_absorption_percent": 12.2}, "structure": {"cell": {"a": 6.932, "b": 4.094, "c": 7.126, "beta": 109.99}, "sites": [["Li", "1a", 0, 0, 0], ["Li", "1f", 0, 0.5, 0.5], ["Sm", "1e", 0.5, 0.5, 0], ["Sb", "1g", 0.5, 0, 0.5], ["Se", "2m", 0.2446, 0, 0.7435], ["Se", "2n", 0.2436, 0.5, 0.2511]], "relaxed_in": "r²SCAN", "starting_structure": "a calculated one from the Alexandria database"}, "ground_state": {"method": "r²SCAN", "program": "our DFT code", "energy_above_hull_meV_per_atom": 13, "magnetic_order_without_4f_moments": "none"}, "notes_on_the_results": {"notes": ["Every transition is moved up by 0.27 eV, which makes the least direct gap 2.08 eV, as in HSE06. The band gap in HSE06 is 1.52 eV, and without phonons nothing is absorbed between the two.", "The transition across r²SCAN's least direct gap, at the zone-boundary point k = (0, 0, 0.5), is allowed: its Kane energy 2|p|²/m is 1.19 eV, as a mean over polarisations.", "Some polarisation reaches 1 per μm at 2.10 eV, and at 2.58 eV all of them do, a spread of 0.49 eV. The first polarisation lies nearly perpendicular to the ab plane and the last along b, 90° apart.", "Up to 9 eV, the mean ε₂, smoothed by 0.1 eV, has peaks of 14 at 3.0 eV, 17 at 3.9 eV and 8.0 at 6.3 eV.", "Light of 589 nm lies above the direct gap, so the index there is the real part of a complex one, which we haven't tested and which can change fast with the wavelength. The mean index rises by 0.6631 from 656 to 486 nm, for an Abbe number of 4.0, which doesn't count, since the crystal absorbs at or near those wavelengths.", "Sunlight (AM1.5G) offers 28.4 mA/cm² above the band gap of 1.52 eV, of which a film 500 nm thick on a mirror, with no reflection at its front, absorbs 11.1 by direct transitions. With only the radiative loss of a perfect absorber with that gap, a film's efficiency would be 12.2%. With so indirect a gap a real film also absorbs with a phonon's help, as silicon does, and could be far more efficient.", "Spin–orbit coupling, which is left out, narrows the least direct gap by an estimated 0.07 eV, and may move the onsets by as much."]}, "run_times": {"this_property": ["Our DFT code, HSE06 single point with band energies (8 atoms, 80 k-points, bands at 4 k-points): 2.1 min on 16 vCPUs (Intel Xeon).", "Our DFT code, r²SCAN single point with independent-particle optics (8 atoms, 96 k-points, 24-point k-mesh for the optics, 89 bands, k·p interpolation between the k-points): 71 s on 4 vCPUs (Intel Xeon).", "Our DFT code, r²SCAN single point with independent-particle optics (8 atoms, 96 k-points, 1 k-point for the optics, 20 empty bands): 27 s on 4 vCPUs (Intel Xeon).", "Together these used 40 vCPU-minutes."]}}